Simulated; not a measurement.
{"formula": "Na2Mg3Cl8", "space_group": "R-3m", "property": "electric field gradients and quadrupole couplings", "method": {"name": "r²SCAN", "program": "dft", "known_error": "In our tests on 74 crystals, 83 quadrupole couplings of various elements lay typically 10% from the measured ones, and within 25% four times in five, though small ones can be far off."}, "notes": ["The gradients are for atoms at rest. Vzz is the tensor's principal value of largest size. A coupling is the size of eQVzz/h, for the isotope's tabulated quadrupole moment Q (Stone, IAEA, INDC(NDS)-0833, 2021). A site's number counts its element's sites in the structure's order.", "The remaining notes are on the crystal's structure and ground state.", "The gap of a halide in r²SCAN is typically 25 to 35% too narrow, by our tests."], "values": {"sites": {"Na": {"Vzz_1e21_V_per_m2": -0.54, "asymmetry": 0.0, "isotope": "23Na", "quadrupole_coupling_size_MHz": 1.36, "highest_NQR_line_MHz": 0.682}, "Mg": {"Vzz_1e21_V_per_m2": 0.34, "asymmetry": 0.55, "isotope": "25Mg", "quadrupole_coupling_size_MHz": 1.63, "highest_NQR_line_MHz": 0.464}, "Cl1": {"Vzz_1e21_V_per_m2": -2.44, "asymmetry": 0.0, "Vzz_axis": "along c", "isotope": "35Cl", "quadrupole_coupling_size_MHz": 4.82, "highest_NQR_line_MHz": 2.41}, "Cl2": {"Vzz_1e21_V_per_m2": -5.38, "asymmetry": 0.13, "Vzz_axis": "at 89° to its shortest bond (to Mg)", "isotope": "35Cl", "quadrupole_coupling_size_MHz": 10.6, "highest_NQR_line_MHz": 5.33}}}, "structure": {"cell": {"a": 7.353, "c": 19.523}, "sites": [["Na", "6c", 0, 0, 0.3417], ["Mg", "9d", 0.5, 0, 0.5], ["Cl", "6c", 0, 0, 0.0963], ["Cl", "18h", 0.1585, 0.8415, 0.2388]], "relaxed_in": "r²SCAN", "starting_structure": "a calculated one, made by putting other elements into a structure from the Materials Project or the Crystallography Open Database and relaxing it with the learned potential PET-OMat"}, "ground_state": {"method": "r²SCAN", "program": "dft", "energy_above_hull_meV_per_atom": 1, "magnetic_order": "none"}, "notes_on_the_results": {"notes": ["By Löwdin's projections, Cl1's p orbital along the axis of Vzz holds 1.93 electrons, and the two across it 1.91 each on average; Cl2's p orbital along the axis of Vzz holds 1.96 electrons, and the two across it 1.91 each on average. These counts move charge from anions to cations, so they compare only between sites with like neighbours, and to about 0.03 electron. In our tests an imbalance of under 0.2 electron followed the gradient poorly."]}, "run_times": {"this_property": ["r²SCAN single point with electric field gradients (13 atoms, 5×5×5 k-mesh): 5 s on 4 vCPUs (AMD EPYC).", "r²SCAN single point (13 atoms, 5×5×5 k-mesh): 6 s on 4 vCPUs (AMD EPYC).", "Together these used 44 vCPU-seconds."]}}